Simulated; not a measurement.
{"fragment": "CH2C(CH2)NH2", "formula": "C3H6N", "face": "NiSi(010)", "about": "Part of a network of reactions for the thermal atomic layer deposition of NiSi on itself. The slab was cut from the crystal at rev-vdW-DF2's lattice (a = 5.156, b = 3.364, c = 5.600 Å), and is 6.7 Å thick, with its lowest 40% of atoms held and Ni and Si outermost. In rev-vdW-DF2 its surface energy is 16% above that of the lowest face that was tried, (111), at chemical potentials midway between those of the film's equilibria with its two neighbouring solids. In rev-vdW-DF2's tests of this slab with Cl, CO and an adatom, a finer k-mesh than the energies' moved an energy of adsorption by up to 0.01 eV (0.9%), a wider cell (where the site was the same) by 0.05 eV (3.9%), and more held layers by 0.03 eV (2.3%), where the percentages are of those energies' mean size. Large adsorbates in the wide cell also shift the top atoms sideways, by up to 0.5 Å, which those tests don't cover. ", "method": "Plane-wave PAW DFT. rev-vdW-DF2 made the structures and vibrations, from starts that learned potentials proposed, and r²SCAN+rVV10, optB88-vdW and RPBE are single points on those structures. optB88-vdW is close kin to rev-vdW-DF2, so their agreement shows little, and RPBE has no dispersion, so it binds large fragments too weakly. A star marks what is adsorbed. Each fragment is alone in its cell on a clean face, where a film that grows is crowded and rough. Energies are electronic, with no zero-point energy unless they say so. The slab is Ni40Si40, with its lowest 32 atoms held, in a cell of 1.16 nm² by 22.5 Å, with a dipole correction. Its k-mesh is 2×2 shifted for structures and 3×3 shifted for energies, which are extrapolated from a Gaussian smearing of 0.2 eV. Each energy had a search for lower electronic states. rev-vdW-DF2's also tested for a magnet, and the other methods have spin only where it found one. Free molecules and solids were relaxed in rev-vdW-DF2 too, in cells and meshes of their own, and each method has one cutoff for them and the slab. Atoms count as bonded within 1.22 times the sum of their covalent radii plus 0.1 Å, and hollows of different stacking aren't told apart. Wavenumbers are with the slab held still, so by the reduced mass the stretch of a bond to one of its atoms is too low, by up to about half where that atom is much the lighter.", "search": "The learned potential PET-MAD relaxed 112 starts, which were made by docking it at random sites. It then tried 64 changes to the lowest. Another learned potential relaxed 144 more starts. DFT relaxed 5 of the proposed structures.", "known_errors": ["Against 9 binding energies of H, O and small molecules on Ru, Rh and Ir, derived from measurements, the mean absolute error was 0.33 eV (29% of the mean size) in rev-vdW-DF2, 0.49 (43%) in r²SCAN+rVV10, 0.33 (29%) in optB88-vdW and 0.29 (25%) in RPBE. In rev-vdW-DF2, all of them were too strong. RPBE's error is mostly that of NH₃ and two alkanes, which it binds too weakly or not at all. In rev-vdW-DF2, 7 differences between them of over 0.2 eV (0.61 on average) were 25% off, and 100% had the right sign. So rev-vdW-DF2 missed our pass mark (0.2 eV and 25%, with differences under 50% off and 85% right in sign). Trends between faces are barely tested. No measured case had a halogen, a precursor or a large ligand, or was on Mo or a compound.", "A random 75 early fragments were searched again, about three times as hard and from another seed. In rev-vdW-DF2 that found a state over 0.1 eV lower (3% of a mean formation energy) in 6 of them, by at most 0.8 eV. The larger ones among them had had about 50 to 65 starts on PET-MAD, where later ones have 112."], "formation_energy_eV": {"reaction": "3 CH4(g) + NH3(g) → CH2C(CH2)NH2* + 4.5 H2(g)", "rev-vdW-DF2": 1.54, "r²SCAN+rVV10": 1.6, "optB88-vdW": 1.54, "RPBE": 3.0, "range": "1.46 eV, 76% of their mean size (0.06 eV without RPBE)", "signs": "agree"}, "in_rev-vdW-DF2": {"bonded": "C to 1 Si (×2)", "bonds_to_the_slab_Å": {"C1–Si(s)": [2.01], "C5–Si(s)": [2.0]}, "own_bonds_Å": {"C1–C4": 1.46, "C4–C5": 1.45, "C4–N8": 1.33}, "bader_charge_e": -0.62, "bader_charges_e": {"C1": -0.51, "C4": 0.54, "C5": -0.51, "N8": -1.15}, "work_function_eV": {"clean": 5.01, "with_it": 4.01}, "largest_move_of_a_slab_atom_Å": 0.16, "poses_and_their_eV_above_it_on_the_structures_mesh": [["C to 1 Si (×2)", 0.0], ["C to 1 Si (×2)", 0.09], ["C to 1 Si; C to 1 Ni; N to 1 Si", 0.23], ["C to 1 Si; N to 1 Si", 0.36]], "structure_Å": "C1 0.00 0.00 1.96; H2 0.71 0.57 2.57; H3 -1.02 0.41 2.05; C4 0.05 -1.43 2.21; C5 -1.12 -2.27 1.97; H6 -0.98 -3.32 2.27; H7 -2.02 -1.85 2.43; N8 1.21 -2.01 2.49; H9 1.30 -3.02 2.49; H10 2.09 -1.48 2.40; Si(s) 0.60 0.36 0.07; Si(s) -1.62 -2.20 0.03"}, "run_times": ["a search for a fragment's poses with the learned potential PET-MAD (90 atoms): 446 s on 16 vCPUs (Intel Xeon).", "relaxations with a learned potential, and not DFT (90 atoms): 25 s on one shared H100.", "rev-vdW-DF2 relaxation of a slab, 6 runs (80 to 90 atoms): 40 to 397 s each on 16 vCPUs (AMD EPYC, Intel Xeon).", "rev-vdW-DF2 single point on a slab, with a search for lower electronic states, 3 runs (80 to 90 atoms): 25 to 288 s each on 16 vCPUs (AMD EPYC, Intel Xeon).", "r²SCAN+rVV10 single point on a slab, with a search for lower electronic states, 2 runs (80 to 90 atoms): 243 to 254 s each on 16 vCPUs (Intel Xeon).", "optB88-vdW single point on a slab, with a search for lower electronic states, 2 runs (80 to 90 atoms): 48 to 50 s each on 16 vCPUs (AMD EPYC, Intel Xeon).", "RPBE single point on a slab, with a search for lower electronic states, 2 runs (80 to 90 atoms): 28 to 39 s each on 16 vCPUs (AMD EPYC, Intel Xeon).", "rev-vdW-DF2 force constants of an adsorbate by finite differences in the DFT code, 2 runs (90 atoms): 387 to 532 s each on 16 vCPUs (AMD EPYC, Intel Xeon)."]}